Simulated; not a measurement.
{"formula": "Sr2As6O11", "space_group": "P1", "property": "refractive index and optical absorption", "method": {"name": "r²SCAN by independent particles, moved to HSE06's gap, without excitons, local fields, phonons or spin–orbit coupling", "program": "dft", "known_error": "In our tests on 54 crystals with direct gaps over 1.2 eV, it missed the refractive index measured below the gap by 3% on average, while Abbe numbers were about a quarter too high, and absorption near the edge was often only half the measured."}, "notes": ["Coordinates of k are in the reciprocal axes of the conventional cell.", "The remaining notes are on the crystal's structure and ground state.", "The gap in r²SCAN is typically 20 to 30% too narrow, by our tests."], "values": {"refractive_index_at_long_wavelengths": 1.92, "electronic_permittivity": 3.69, "refractive_index_at_589_nm": 1.97, "refractive_index_at_589_nm_by_polarisation": {"at 4° from c": 1.9, "at 46° from a": 1.99, "at 42° from b": 2.01}, "birefringence_at_long_wavelengths": 0.098, "birefringence_at_589_nm": 0.108, "abbe_number": 28, "onset_of_direct_absorption_at_1_per_μm_eV": 4.53, "onset_above_band_gap_eV": 0.27, "onset_of_direct_absorption_at_10_per_μm_eV": 4.57, "direct_absorption_at_589_nm_per_μm": 0, "efficiency_of_an_ideal_solar_cell_0.5_μm_thick_by_direct_absorption_percent": 0.0}, "structure": {"cell": {"a": 5.206, "b": 6.895, "c": 8.998, "alpha": 70.06, "beta": 84.93, "gamma": 82.23}, "sites": [["Sr", "1a", 0, 0, 0], ["Sr", "1a", 0.4536, 0.6241, 0.8458], ["As", "1a", 0.0386, 0.9151, 0.5452], ["As", "1a", 0.4752, 0.7053, 0.3458], ["As", "1a", 0.4963, 0.1886, 0.2569], ["As", "1a", 0.5069, 0.1588, 0.7162], ["As", "1a", 0.9704, 0.4447, 0.1708], ["As", "1a", 0.979, 0.4305, 0.6253], ["O", "1a", 0.0127, 0.6357, 0.9973], ["O", "1a", 0.1131, 0.9737, 0.7042], ["O", "1a", 0.2036, 0.7481, 0.2474], ["O", "1a", 0.2275, 0.2472, 0.1308], ["O", "1a", 0.233, 0.3357, 0.7656], ["O", "1a", 0.3563, 0.773, 0.5235], ["O", "1a", 0.5166, 0.9645, 0.893], ["O", "1a", 0.6258, 0.9482, 0.2361], ["O", "1a", 0.7089, 0.3353, 0.1018], ["O", "1a", 0.7331, 0.3168, 0.7689], ["O", "1a", 0.8899, 0.6741, 0.6577]], "relaxed_in": "r²SCAN", "starting_structure": "a guess, made by putting other elements into another crystal's structure, and relaxing or resizing it with learned potentials"}, "ground_state": {"method": "r²SCAN", "program": "dft", "energy_above_hull_meV_per_atom": 5, "magnetic_order": "none"}, "notes_on_the_results": {"notes": ["Every transition is moved up by 0.81 eV, which makes the least direct gap 4.53 eV, as in HSE06. The band gap in HSE06 is 4.26 eV, and without phonons nothing is absorbed between the two.", "The transition across r²SCAN's least direct gap, at a point near k = (0.22, 0.03, −0.12), is weak: its Kane energy 2|p|²/m is 0.30 eV, as a mean over polarisations. The first transition at that point whose mean Kane energy is 1 eV or more lies 1.76 eV higher. But absorption is strong just above that gap, so the transition across the least direct gap doesn't describe the edge.", "Some polarisation reaches 1 per μm at 4.53 eV, and at 4.62 eV all of them do, a spread of 0.10 eV. The first polarisation lies at 45° from a and the last at 23° from b, 84° apart.", "Up to 12 eV, the mean ε₂, smoothed, has peaks of 4.0 at 6.9 eV and 3.7 at 9.1 eV.", "The onsets share the error of HSE06's gap. In our tests on crystals other than halides to which it gave 4 to 6 eV, HSE06 missed 14 measured band gaps by 0.4 eV on average, nearly always too narrow, and 28 edges of absorption by as much, either way."]}, "run_times": {"this_property": ["HSE06 single point with band energies (19 atoms, 18 k-points, bands at 7 k-points): 50 s on 16 vCPUs (AMD EPYC).", "r²SCAN single point with independent-particle optics, 2 runs (19 atoms, 60 k-points): 26 s (1 k-point for the optics, 45 empty bands) and 4.7 min (72 empty bands) on 16 vCPUs (AMD EPYC).", "Together these used 95 vCPU-minutes."]}}